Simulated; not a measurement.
{"material": "amorphous SiO₂/largely crystalline HfO₂ with an oxide layer of 50% Al and 50% Ca", "family": "dipole layers between amorphous silica and largely crystalline hafnia", "design": {"dopant": "Ca", "codopant": "Al", "share": 50}, "added_cations_1e14_per_cm2": {"Al": 3.63, "Ca": 3.63}, "method": "Learned potentials made this structure. NEP89 quenched the two films, and PET-MAD relaxed them, and then, with every mass set to 25 u, melted the middle of the stack at 5000 K, held it at 3200 K for 4.5 ps, cooled it to 1400 K in 9 ps and then to 100 K, and relaxed it. r²SCAN at 500 eV (PAW, Γ point, dipole correction) then relaxed it for up to 12 steps, towards 0.12 eV/Å. Atoms tagged 0 stayed where the potentials put them, and those tagged 2 moved as one body. The undoped stacks' and crystalline oxides' values were calculated beforehand in the DFT code, with the same PAW files. A threshold shift is the vacuum step of a blank, which is the same stack with a layer of HfO₂, less this stack's.", "check_against_measurements": "This method missed its check: for six elements, differences between mean shifts were 0.32 V off, where 0.25 was allowed and predicting no change gives 0.44. That supports a large change's direction, and not its size. The other quantities are unchecked. Measured with Al alone, in other stacks: +40 mV for each 10¹⁴/cm² (Suarez-Segovia et al., IEEE Electron Device Letters), and +0.12 V for 0.56 nm of its oxide (Zheng et al., IEEE Transactions on Electron Devices, 2022). No measured shift was compared for Ca.", "limits": "There is no silicon channel, gate metal or fixed charge, and the layer was put at the interface by hand. The potentials have no explicit long-range electrostatics. PET-MAD's energies favour large dipoles more than r²SCAN's do, so it probably exaggerates differences between layers. The slab's free faces can set its gap. The melt's height is fixed by an assumed volume for each oxide, which the added thickness mostly repeats.", "note": "This is one small glass. Its step scatters from glass to glass by 0.6 to 1.2 V, depending on the layer, so only the mean of many is a prediction. A state's shares are as the DFT code divides it among the atoms, and another division would give other shares.", "zero_of_the_shifts": "The blank only adds HfO₂ to HfO₂, which should shift nothing, yet its vacuum step lies 0.26 ± 0.05 V from that of the stack with no layer, for an unknown cause. So the zero of these shifts is unsure by about that much, and those from the blank were mostly more negative than the measured ones.", "threshold_shift_of_all_cells_V": {"mean": -0.407, "standard_error": 0.08, "cells": 128, "mean_from_the_stack_with_no_layer": -0.143}, "r2SCAN": {"vacuum_step_hafnia_less_silica_eV": -1.721, "slab_gap_eV": 3.766, "highest_filled_state_shares": {"O": 0.93, "Si": 0.02, "Hf": 0.0, "Al": 0.02, "Ca": 0.03}, "lowest_empty_state_shares": {"O": 0.4, "Si": 0.0, "Hf": 0.59, "Al": 0.0, "Ca": 0.0}, "threshold_shift_V": 0.103, "largest_force_left_eV_per_angstrom": 0.087, "dopants": {"Al": {"effective_coordination_number": 4.12, "oxygen_bond_angstrom": 1.791, "share_of_its_oxygens_on_Si": 0.27, "share_of_its_oxygens_on_Hf": 0.6}, "Ca": {"effective_coordination_number": 4.5, "oxygen_bond_angstrom": 2.347, "share_of_its_oxygens_on_Si": 0.56, "share_of_its_oxygens_on_Hf": 0.38}}, "Si_O_Si_bridges": 44, "oxygens_on_one_Si": 8, "O_O_bonds": 0}, "structure_from_the_learned_potentials": {"cell_angstrom": [10.5, 10.5, 29.0], "elements": "O O O O Si O Si O O O O O Si O O Si Si Si O Si Si O O O Si O Si O O Si O O O Si O O O O O Si Si O O Si O O O O O Si Si O O O O O O Si Si O Si O O O Si Si O O Si O O Si O O Hf Hf O O O O O O O O O Hf Hf O Hf O Hf Hf Hf Hf O O Hf O Hf O O O O O O O O Hf Hf O Hf Hf Hf O O O Hf O O O O O O Hf O Hf O O O O O O Hf Hf O O O Hf O O O O Hf Hf O O O O O Al O Ca O Al Ca O Al Ca O O Ca Al", "tags": "101100001101111010111001000011101101111100010001011101000000111001010010112112121122211212111222212212111212222211222221211211111212212111122212111111111111111111", "positions_angstrom": [[3.693, 8.383, 10.558], [8.443, 6.073, 8.04], [3.54, 3.582, 11.951], [4.982, 10.217, 12.005], [9.724, 2.888, 8.521], [2.887, 0.908, 8.226], [4.263, 3.494, 7.194], [10.034, 6.24, 6.03], [0.648, 9.12, 10.43], [1.364, 2.351, 13.045], [4.219, 4.968, 6.527], [9.888, 6.43, 10.456], [3.482, 1.825, 9.453], [4.459, 5.883, 10.921], [1.593, 4.474, 15.077], [7.697, 0.242, 6.051], [2.022, 3.038, 11.763], [8.454, 5.959, 6.407], [7.26, 1.023, 11.405], [2.677, 5.684, 14.866], [4.454, 4.879, 12.201], [3.634, 6.554, 8.389], [2.22, 6.694, 6.224], [9.984, 0.604, 11.768], [1.938, 1.7, 7.139], [7.77, 4.581, 5.817], [6.352, 8.117, 6.311], [4.83, 7.526, 6.166], [7.742, 4.978, 10.488], [5.902, 0.327, 10.848], [8.595, 2.994, 12.055], [3.028, 2.708, 6.438], [8.902, 8.836, 9.213], [8.94, 5.519, 9.506], [8.655, 2.882, 7.334], [9.153, 1.909, 9.686], [3.737, 8.426, 13.328], [3.755, 5.549, 13.544], [2.234, 2.068, 10.472], [8.772, 1.588, 11.225], [7.491, 9.409, 8.694], [9.236, 10.458, 5.608], [0.541, 7.594, 8.125], [0.67, 9.925, 11.848], [6.641, 9.567, 5.579], [3.904, 3.24, 8.786], [10.012, 4.357, 9.156], [6.504, 9.679, 9.914], [6.643, 8.289, 7.894], [3.479, 6.85, 10.026], [7.64, 4.43, 12.057], [2.288, 10.247, 11.991], [7.672, 0.173, 7.685], [0.393, 9.207, 13.283], [0.144, 10.117, 7.892], [0.609, 8.67, 5.724], [5.844, 3.1, 7.023], [0.024, 8.908, 8.973], [0.727, 7.261, 6.524], [7.322, 1.73, 5.499], [0.71, 5.94, 11.296], [0.967, 4.304, 11.483], [1.973, 6.464, 10.469], [1.306, 0.767, 5.967], [0.179, 10.134, 6.262], [3.653, 9.243, 11.995], [0.671, 2.4, 7.94], [0.452, 6.389, 12.816], [3.73, 6.478, 6.791], [7.495, 7.1, 5.765], [4.887, 1.274, 10.016], [7.357, 3.101, 6.405], [5.204, 5.448, 19.785], [10.469, 1.987, 19.646], [7.552, 7.17, 23.073], [1.445, 3.656, 19.414], [0.204, 3.911, 17.767], [8.7, 1.92, 23.501], [8.107, 3.749, 17.541], [9.026, 3.672, 21.688], [5.654, 1.604, 16.152], [10.406, 8.902, 19.845], [3.449, 5.416, 23.498], [1.052, 3.667, 21.495], [1.013, 8.92, 23.453], [1.443, 0.24, 19.348], [9.402, 1.968, 17.806], [8.701, 8.918, 23.501], [6.577, 3.636, 19.285], [6.3, 3.672, 21.488], [3.921, 8.867, 18.39], [4.004, 1.872, 17.481], [1.349, 7.178, 19.422], [7.552, 3.67, 23.074], [3.455, 8.924, 23.497], [6.259, 8.922, 23.442], [4.891, 8.922, 21.968], [3.854, 5.64, 16.004], [10.143, 8.921, 21.979], [3.454, 1.921, 23.497], [7.745, 8.99, 19.446], [3.771, 3.67, 21.68], [8.031, 7.224, 17.598], [7.813, 1.957, 19.361], [2.444, 8.956, 19.784], [3.776, 7.171, 21.688], [5.272, 3.803, 17.748], [4.891, 1.922, 21.967], [7.555, 0.169, 23.074], [1.01, 1.922, 23.456], [10.143, 1.921, 21.98], [2.305, 3.669, 23.078], [6.66, 0.294, 19.429], [6.741, 9.02, 15.626], [9.024, 7.173, 21.683], [6.255, 5.421, 23.445], [2.305, 7.17, 23.078], [6.302, 7.169, 21.486], [1.054, 7.173, 21.494], [2.92, 0.026, 17.804], [3.775, 0.173, 21.681], [2.743, 7.266, 17.921], [8.042, 0.286, 17.409], [2.309, 0.17, 23.079], [5.451, 10.296, 17.858], [6.581, 7.191, 19.33], [7.719, 5.438, 19.489], [2.473, 5.422, 19.614], [5.28, 1.9, 19.71], [1.007, 5.425, 23.446], [5.233, 7.249, 17.864], [8.697, 5.423, 23.497], [4.888, 5.42, 21.97], [3.907, 5.499, 18.081], [6.259, 1.923, 23.441], [5.22, 8.867, 19.927], [10.4, 5.41, 19.85], [9.246, 5.458, 18.178], [10.469, 7.178, 17.947], [9.028, 0.17, 21.688], [1.053, 0.169, 21.498], [6.302, 0.17, 21.488], [9.315, 8.924, 18.157], [10.139, 5.424, 21.973], [9.462, 7.704, 15.224], [10.483, 2.187, 15.999], [6.739, 6.223, 15.35], [2.711, 1.976, 15.988], [0.039, 0.078, 17.866], [1.456, 3.254, 16.364], [8.369, 5.128, 13.259], [10.287, 4.058, 13.607], [1.86, 7.068, 14.918], [7.796, 7.526, 15.733], [1.432, 0.757, 14.571], [6.003, 4.341, 12.419], [0.344, 7.605, 14.12], [6.36, 4.13, 15.689], [2.533, 1.941, 19.39], [2.708, 3.767, 17.678], [4.977, 7.504, 14.869], [6.523, 0.062, 16.431]]}, "structure_after_r2SCAN": {"cell_angstrom": [10.5, 10.5, 29.0], "elements": "O O O O Si O Si O O O O O Si O O Si Si Si O Si Si O O O Si O Si O O Si O O O Si O O O O O Si Si O O Si O O O O O Si Si O O O O O O Si Si O Si O O O Si Si O O Si O O Si O O Hf Hf O O O O O O O O O Hf Hf O Hf O Hf Hf Hf Hf O O Hf O Hf O O O O O O O O Hf Hf O Hf Hf Hf O O O Hf O O O O O O Hf O Hf O O O O O O Hf Hf O O O Hf O O O O Hf Hf O O O O O Al O Ca O Al Ca O Al Ca O O Ca Al", "tags": "101100001101111010111001000011101101111100010001011101000000111001010010112112121122211212111222212212111212222211222221211211111212212111122212111111111111111111", "positions_angstrom": [[3.895, 8.4, 10.532], [8.443, 6.073, 8.04], [3.67, 3.684, 11.923], [5.132, 10.221, 12.039], [9.724, 2.888, 8.521], [2.887, 0.908, 8.226], [4.263, 3.494, 7.194], [10.034, 6.24, 6.03], [0.682, 9.146, 10.404], [1.527, 2.359, 12.967], [4.219, 4.968, 6.527], [10.036, 6.483, 10.393], [3.479, 1.834, 9.448], [4.689, 5.858, 10.669], [2.051, 4.748, 14.663], [7.697, 0.242, 6.051], [2.141, 3.159, 11.74], [8.454, 5.959, 6.407], [7.322, 1.079, 11.406], [3.034, 6.041, 14.547], [4.626, 4.972, 12.019], [3.634, 6.554, 8.389], [2.22, 6.694, 6.224], [10.093, 0.695, 11.662], [1.938, 1.7, 7.139], [7.77, 4.581, 5.817], [6.352, 8.117, 6.311], [4.83, 7.526, 6.166], [7.872, 5.132, 10.575], [5.966, 0.386, 10.848], [8.731, 3.035, 11.924], [3.028, 2.708, 6.438], [8.901, 8.827, 9.22], [9.026, 5.583, 9.498], [8.655, 2.882, 7.334], [9.127, 1.864, 9.605], [3.628, 8.69, 13.302], [3.952, 5.931, 13.152], [2.237, 2.233, 10.413], [8.839, 1.608, 11.158], [7.491, 9.409, 8.694], [9.236, 10.458, 5.608], [0.541, 7.594, 8.125], [0.856, 10.116, 11.703], [6.641, 9.567, 5.579], [3.904, 3.24, 8.786], [10.012, 4.357, 9.156], [6.534, 9.728, 9.915], [6.643, 8.289, 7.894], [3.609, 6.886, 9.992], [7.787, 4.425, 12.056], [2.476, 10.415, 11.611], [7.672, 0.173, 7.685], [0.736, 9.5, 13.191], [0.144, 10.117, 7.892], [0.609, 8.67, 5.724], [5.844, 3.1, 7.023], [0.024, 8.908, 8.973], [0.727, 7.261, 6.524], [7.322, 1.73, 5.499], [0.819, 6.079, 11.328], [1.076, 4.447, 11.571], [2.137, 6.551, 10.557], [1.306, 0.767, 5.967], [0.179, 10.134, 6.262], [3.731, 9.357, 11.887], [0.671, 2.4, 7.94], [0.483, 6.668, 12.785], [3.73, 6.478, 6.791], [7.495, 7.1, 5.765], [4.87, 1.282, 10.061], [7.357, 3.101, 6.405], [5.92, 5.832, 19.286], [11.177, 2.288, 19.167], [8.321, 7.548, 22.566], [2.152, 4.003, 18.925], [0.843, 4.214, 17.343], [9.469, 2.298, 22.994], [8.738, 4.126, 17.106], [9.795, 4.049, 21.181], [6.133, 2.043, 15.598], [11.142, 9.29, 19.252], [4.219, 5.794, 22.991], [1.821, 4.045, 20.988], [1.782, 9.297, 22.946], [2.076, 0.552, 18.802], [9.981, 2.32, 17.381], [9.47, 9.296, 22.994], [7.238, 4.019, 18.784], [7.07, 4.05, 20.981], [4.587, 9.254, 17.929], [4.576, 2.233, 16.983], [2.026, 7.546, 18.916], [8.321, 4.048, 22.567], [4.225, 9.301, 22.99], [7.028, 9.299, 22.935], [5.661, 9.3, 21.461], [4.337, 6.046, 15.547], [10.912, 9.298, 21.472], [4.224, 2.298, 22.99], [8.462, 9.381, 18.804], [4.54, 4.048, 21.173], [8.578, 7.459, 17.163], [8.509, 2.336, 18.934], [3.17, 9.335, 19.338], [4.545, 7.549, 21.181], [5.906, 4.208, 17.26], [5.66, 2.3, 21.46], [8.324, 0.547, 22.567], [1.78, 2.3, 22.949], [10.912, 2.299, 21.473], [3.074, 4.047, 22.571], [7.348, 0.671, 18.912], [7.143, 9.476, 15.235], [9.793, 7.551, 21.176], [7.024, 5.799, 22.938], [3.074, 7.548, 22.571], [7.071, 7.547, 20.979], [1.823, 7.551, 20.987], [3.483, 0.302, 17.241], [4.544, 0.551, 21.174], [3.395, 7.667, 17.449], [8.571, 0.795, 16.869], [3.079, 0.548, 22.572], [6.006, 10.814, 17.409], [7.259, 7.557, 18.837], [8.43, 5.791, 19.107], [3.179, 5.78, 19.117], [5.994, 2.308, 19.253], [1.776, 5.802, 22.939], [5.877, 7.627, 17.382], [9.466, 5.801, 22.99], [5.658, 5.798, 21.463], [4.569, 5.868, 17.598], [7.028, 2.301, 22.934], [5.976, 9.266, 19.411], [11.14, 5.761, 19.369], [9.886, 5.78, 17.765], [11.096, 7.469, 17.473], [9.797, 0.548, 21.181], [1.823, 0.547, 20.991], [7.072, 0.547, 20.981], [10.003, 9.211, 17.49], [10.908, 5.801, 21.466], [9.889, 8.43, 15.218], [10.94, 2.595, 15.55], [7.168, 6.776, 14.811], [3.172, 2.263, 15.6], [0.658, 0.421, 17.245], [2.007, 3.575, 15.945], [8.456, 4.896, 13.42], [10.504, 3.969, 13.65], [2.076, 7.296, 14.828], [8.161, 8.009, 15.421], [1.736, 0.843, 14.605], [6.143, 4.414, 12.391], [0.666, 7.937, 14.017], [6.861, 4.61, 15.08], [3.221, 2.256, 18.843], [3.348, 4.133, 17.178], [5.376, 7.983, 14.466], [7.033, 0.566, 15.939]]}, "run_times": ["melt and quench of 2 cells with the learned potential PET-MAD, 64 runs (162 atoms): 1,917 to 4,628 s each on 4 vCPUs (AMD EPYC, Intel Xeon).", "r²SCAN relaxation, 128 runs (162 atoms): 103 to 1,247 s each on 16 vCPUs (AMD EPYC, Intel Xeon).", "HSE06 single point, 4 runs (162 atoms): 404 to 486 s each on 16 vCPUs (AMD EPYC)."]}